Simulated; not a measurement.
{"formula": "ScTi3Sb2", "space_group": "I4mm", "property": "orbital make-up of the electronic states", "method": {"name": "r²SCAN, with Löwdin's projections of the states", "program": "our DFT code", "known_error": "In our tests on 61 crystals, our DFT code and VASP agreed within 0.05 eV on a centre and 1 point on a share nine times in ten, but another choice of orbitals often changes a share by 10 to 60% of itself, and typically moves a centre by 0.1 eV, or by 0.3 for an early metal's d and 0.7 for a metal's p."}, "notes": ["Our DFT code projects the states on free atoms' orbitals, made orthogonal by Löwdin's method, and our own script averages over energy, so counts and shares are approximate.", "A shell's centre is the mean energy of the middle 80% of its filled states, over all its element's atoms, and its marks are the means around their 10% and 90% points. Its count includes its share of the bonds, so a formally empty shell has one too.", "Energies are from the Fermi level, and states are counted down to −17 eV. A shell may have gaps between its marks, so its centre is a mean and needn't be a level. Weight in a distant band can pull a mark far out, and the centre too.", "Densities of states are of both spins, and are converged to about 5%, except beside narrow peaks and in dips. Those at the Fermi level are averaged over about 0.1 eV, so beside a steep edge they take in its tail.", "The rest of the states lies in shells that aren't named, such as most elements' outer s, or in no orbital, as between the atoms. Most metals' empty p shells aren't projected on, so their neighbours' counts and shares take in part of that weight.", "The d shell of Sc is wide enough to take in part of the neighbours' states, so its weight in the filled states and at the Fermi level can be too high.", "These states are calculated without spin–orbit coupling, which would split Sb 5p.", "The remaining notes are on the crystal's structure and ground state.", "r²SCAN can give a metal moments that are too large, or that the real one lacks, and can choose the wrong order."], "caution": "The crystal's structure or ground state is in some doubt; see the notes after the results.", "structure": {"cell": {"a": 4.008, "c": 14.993}, "sites": [["Sc", "2a", 0, 0, 0], ["Ti", "2a", 0, 0, 0.3398], ["Ti", "4b", 0, 0.5, 0.1758], ["Sb", "2a", 0, 0, 0.5351], ["Sb", "2a", 0, 0, 0.8108]], "relaxed_in": "r²SCAN", "starting_structure": "a calculated one from the Open Quantum Materials Database"}, "values": {"filled_shells": {"Sc 3d": {"electrons_per_atom": 2.0, "centre_eV": -1.87, "lower_mark_eV": -5.9, "upper_mark_eV": -0.2}, "Ti 3d": {"electrons_per_atom": 3.0, "centre_eV": -1.43, "lower_mark_eV": -4.0, "upper_mark_eV": -0.2}, "Sb 5s": {"electrons_per_atom": 1.5, "centre_eV": -10.3, "lower_mark_eV": -11.0, "upper_mark_eV": -8.4}, "Sb 5p": {"electrons_per_atom": 3.9, "centre_eV": -3.62, "lower_mark_eV": -5.2, "upper_mark_eV": -2.2}}, "states_at_the_fermi_level_per_eV_per_atom": 0.58, "mean_states_per_eV_per_atom_in_ranges_from_the_fermi_level": {"−1.5 to 0 eV": 0.82, "−0.3 to 0 eV": 0.9, "0 to 0.3 eV": 0.45, "0 to 1.5 eV": 0.9}, "shares_at_the_fermi_level_percent": {"Ti 3d": 77, "Sc 3d": 14, "Sb 5p": 3, "the rest": 6}, "states_at_the_fermi_level_per_eV_per_atom_of_its_element": {"Sc 3d": 0.5, "Ti 3d": 0.89, "Sb 5s": 0.003, "Sb 5p": 0.057}}, "ground_state": {"method": "r²SCAN", "program": "our DFT code", "energy_above_hull_meV_per_atom": 16, "magnetic_order": "ferrimagnetic", "kind_of_order_is_decided_in_this_method": false}, "notes_on_the_results": {"notes": ["Within 1.5 eV of the Fermi level the density of states, per eV and atom and averaged over about 0.1 eV, is highest (1.48) at the upper end of that range. Within 1.5 eV of the Fermi level it is lowest (0.42) at +0.15 eV.", "The remaining notes are on the crystal's structure and ground state.", "The magnetic order is undecided, since the lowest states are too close to rank with confidence."]}, "run_times": {"this_property": ["Our DFT code, r²SCAN single point with density of states (6 atoms, 9×9×9 k-mesh, 17×17×17 k-mesh for the density of states, spin-polarised): 53 s on 16 vCPUs (AMD EPYC)."]}}